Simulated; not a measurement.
{"formula": "LuPS4", "space_group": "P2_1/c", "property": "orbital make-up of the electronic states", "method": {"name": "r²SCAN+rVV10, with Löwdin's projections of the states", "program": "our DFT code", "known_error": "In our tests on 61 crystals, our DFT code and VASP agreed within 0.05 eV on a centre and 1 point on a share nine times in ten, but another choice of orbitals often changes a share by 10 to 60% of itself, and typically moves a centre by 0.1 eV, or by 0.3 for an early metal's d and 0.7 for a metal's p."}, "notes": ["Our DFT code projects the states on free atoms' orbitals, made orthogonal by Löwdin's method, and our own script averages over energy, so counts and shares are approximate.", "A shell's centre is the mean energy of the middle 80% of its filled states, over all its element's atoms, and its marks are the means around their 10% and 90% points. Its count includes its share of the bonds, so a formally empty shell has one too.", "Energies are from the valence-band top, and states are counted down to −12 eV, or −17 for Lu 5d, P 3p and S 3p. A shell may have gaps between its marks, so its centre is a mean and needn't be a level. Weight in a distant band can pull a mark far out, and the centre too.", "The shares of the highest filled and the lowest empty state are means over any states that are degenerate with them. Those within 0.3 eV can differ, since a flatter band nearby can outweigh that state.", "The rest of the states lies in shells that aren't named, such as most elements' outer s, or in no orbital, as between the atoms. Most metals' empty p shells aren't projected on, so their neighbours' counts and shares take in part of that weight.", "The d shell of Lu is wide enough to take in part of the neighbours' states, so its weight in the filled states can be too high.", "r²SCAN puts Lu's filled 4f levels too high, so their centre is too shallow.", "These states are calculated without spin–orbit coupling, which would split Lu 4f.", "The remaining notes are on the crystal's structure and ground state.", "The gap in r²SCAN+rVV10 is typically 20 to 30% too narrow, by our tests."], "values": {"filled_shells": {"Lu 5d": {"electrons_per_atom": 1.8, "centre_eV": null, "lower_mark_eV": null, "upper_mark_eV": -0.9}, "Lu 4f": {"electrons_per_atom": 14.0, "centre_eV": -4.02, "lower_mark_eV": -4.1, "upper_mark_eV": -4.0}, "P 3p": {"electrons_per_atom": 2.8, "centre_eV": null, "lower_mark_eV": null, "upper_mark_eV": -4.1}, "S 3p": {"electrons_per_atom": 4.5, "centre_eV": -2.35, "lower_mark_eV": -5.6, "upper_mark_eV": -0.6}}, "shares_within_0.3_eV_of_the_valence_band_top_percent": {"S 3p": 94, "Lu 5d": 3, "Lu 4f": 1, "the rest": 2}, "shares_within_0.3_eV_of_the_conduction_band_bottom_percent": {"Lu 5d": 38, "S 3p": 28, "P 3p": 1, "the rest": 33}, "shares_of_the_highest_filled_state_percent": {"S 3p": 95, "Lu 5d": 2, "P 3p": 1, "the rest": 2}, "shares_of_the_lowest_empty_state_percent": {"Lu 5d": 33, "S 3p": 29, "the rest": 38}}, "structure": {"cell": {"a": 8.128, "b": 6.43, "c": 12.464, "beta": 122.48}, "sites": [["Lu", "4e", 0.0608, 0.1761, 0.1662], ["P", "4e", 0.2009, 0.2272, 0.4661], ["S", "4e", 0.0871, 0.7332, 0.5894], ["S", "4e", 0.2346, 0.5439, 0.8917], ["S", "4e", 0.2547, 0.0522, 0.8696], ["S", "4e", 0.3738, 0.2458, 0.6556]], "relaxed_in": "r²SCAN+rVV10", "starting_structure": "a measured one from the Crystallography Open Database"}, "ground_state": {"method": "r²SCAN+rVV10", "program": "our DFT code", "energy_above_hull_meV_per_atom": 0, "magnetic_order": "none"}, "notes_on_the_results": {"notes": ["Part of Lu 5d lies far down, among the s bands, which pull its lower mark down to −13.0 eV, and can pull its centre too, which comes out at −4.01 eV, so neither is given as a value.", "Part of P 3p lies far down, among the s bands, which pull its lower mark down to −12.9 eV, and can pull its centre too, which comes out at −7.66 eV, so neither is given as a value."]}, "run_times": {"this_property": ["Our DFT code, r²SCAN+rVV10 single point with density of states (24 atoms, 36 k-points, 378-point k-mesh for the density of states): 63 s on 16 vCPUs (AMD EPYC)."]}}